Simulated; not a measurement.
{"formula": "LiBeN", "space_group": "P2_1/c", "property": "dielectric response", "method": {"name": "r²SCAN perturbation theory, at 0 K", "program": "dft", "known_error": "In our tests against measurements, in r²SCAN, electronic permittivities of main-group and closed-shell compounds were typically 4% too high (65 crystals), and static ones under 20 were 4% off (85, mostly measured at room temperature)."}, "notes": ["The indices and the reflectance, at normal incidence, hold well below the gap and above the vibrations, and the polarisability is by Clausius and Mossotti's relation. A single permittivity is a mean over directions, and the single index and the reflectance follow from the mean electronic permittivity. The principal indices are listed lowest first, and the birefringence is their spread.", "Tensors have x along a and y in the plane of a and b, and a Born tensor is that of the atom at its site's listed position, with a row for each direction of the field.", "The listed frequencies are harmonic, at Γ and transverse, with each degenerate set given once. Stability away from Γ wasn't calculated.", "The remaining notes are on the crystal's structure and ground state.", "The gap in r²SCAN is typically 20 to 30% too narrow, by our tests."], "caution": "Some of these results are doubtful; see the notes after them.", "structure": {"cell": {"a": 4.518, "b": 4.722, "c": 5.777, "beta": 125.09}, "sites": [["Li", "4e", 0.1763, 0.042, 0.4119], ["Be", "4e", 0.4189, 0.6073, 0.6071], ["N", "4e", 0.3482, 0.6958, 0.3001]], "relaxed_in": "r²SCAN", "starting_structure": "a measured one from the Crystallography Open Database"}, "values": {"static_permittivity": 8.86, "electronic_permittivity": 4.11, "ionic_permittivity": 4.74, "refractive_index": 2.03, "principal_refractive_indices": [1.946, 2.041, 2.094], "birefringence": 0.148, "reflectance_below_the_gap": 0.115, "electronic_polarisability_Å3_per_formula_unit": 3.07, "static_permittivity_tensor": [[7.97, 0, -1.39], [0, 8.96, 0], [-1.39, 0, 9.64]], "electronic_permittivity_tensor": [[3.94, 0, -0.26], [0, 4.17, 0], [-0.26, 0, 4.23]], "born_charges_e": [{"site": "Li", "mean": 0.96, "tensor": [[0.98, 0.01, 0.05], [0.02, 0.93, -0.07], [0.04, -0.04, 0.97]]}, {"site": "Be", "mean": 1.47, "tensor": [[1.1, -0.45, -0.59], [-0.53, 1.64, -0.02], [-0.55, -0.2, 1.66]]}, {"site": "N", "mean": -2.42, "tensor": [[-2.08, -0.07, 0.54], [0.02, -2.57, 0.41], [0.5, 0.47, -2.62]]}], "infrared_active_frequencies_cm-1": [284, 304, 320, 430, 431, 442, 459, 576, 580, 645, 698, 841, 903, 913, 921], "permittivity_that_each_adds": [0.32, 0.06, 1.03, 0.0, 0.12, 0.99, 0.56, 0.05, 0.02, 0.15, 0.14, 0.24, 0.08, 0.26, 0.73], "other_optical_frequencies_cm-1": [298, 299, 325, 358, 385, 414, 432, 479, 509, 579, 614, 626, 637, 703, 720, 825, 1024, 1040], "highest_polar_longitudinal_frequency_cm-1": 1148}, "ground_state": {"method": "r²SCAN", "program": "dft", "energy_above_hull_meV_per_atom": 0, "magnetic_order": "none"}, "notes_on_the_results": {"notes": ["The k-mesh may be coarse for the vibrations. It wasn't refined further, since a small error in their forces would change the static permittivity by under 4%.", "Of the 4.74 that the ions add to the mean permittivity, 1.03 comes from the vibration at 320 cm⁻¹ (kinetic energy 74% Li, 15% N and 10% Be), 0.99 from that at 442 cm⁻¹ (67% Li and 33% N) and 0.73 from that at 921 cm⁻¹ (58% Be and 41% N). The lowest vibration that adds 0.1 or more is at 284 cm⁻¹ (94% Li), and adds 0.32. The polar vibrations' mean frequency, weighted by what each adds and taken over inverse squares, is 432 cm⁻¹.", "The lowest optical vibration's kinetic energy is 94% Li, and the highest one's 74% Be and 25% N.", "The structure's symmetry forbids piezoelectricity.", "The remaining notes are on the crystal's structure and ground state.", "Only estimates put some other structures of this formula higher, so one may still be lower. They rest partly on a stored DFT result in the DFT code's r²SCAN+rVV10, shifted by a fit to the scale of the DFT code's r²SCAN, and partly on structures that a learned potential relaxed, and DFT didn't."]}, "run_times": {"this_property": ["r²SCAN DFPT Γ-point phonons, permittivity and Born charges with their ground state (12 atoms, 90 k-points, further k-points of its own for the field's response): 19 s on 16 vCPUs (AMD EPYC)."]}}